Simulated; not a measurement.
{"formula": "Ce2MgGe2", "space_group": "P4/mbm", "property": "altermagnetism and spin splitting", "method": {"name": "r²SCAN", "program": "dft", "known_error": "Its classing of a given order agreed with a second analysis for all 137 antiferromagnets in our tests, so it is as sure as the calculated order and structure."}, "notes": ["In the calculated order, spins are parallel out to 3.78 Å, and opposed in 1/4 of the Ce–Ce pairs at 3.90 Å and in half at 4.44 Å. The real crystal's pattern can be another.", "The remaining notes are on the crystal's structure and ground state.", "One compound that might be among its lowest competing phases, Ce₄MgGe₄ (structure by analogy, space group Pnma, with 36 atoms in its primitive cell), went uncalculated, so the energy above the hull may be too low.", "r²SCAN leaves the 4f electron of trivalent Ce at the Fermi level, which can make an insulator a metal. A partly filled 4f shell has several states in r²SCAN, and a calculation can end in one that is up to 0.1 eV per atom above the lowest.", "r²SCAN can give a metal moments that are too large, or that the real one lacks, and can choose the wrong order."], "caution": "The crystal's structure or ground state is in some doubt; see the notes after the results.", "structure": {"cell": {"a": 7.493, "c": 4.439}, "sites": [["Ce", "4g", 0.1783, 0.6783, 0], ["Mg", "2b", 0, 0, 0.5], ["Ge", "4h", 0.3801, 0.8801, 0.5]], "relaxed_in": "r²SCAN", "starting_structure": "a measured one from the Crystallography Open Database"}, "values": {"is_altermagnet": false, "largest_spin_moment_within_a_sphere_μB": 0.97, "best_other_order_less_best_altermagnet_meV_per_magnetic_atom": -42}, "ground_state": {"method": "r²SCAN", "program": "dft", "energy_above_hull_meV_per_atom": 0, "magnetic_order": "antiferromagnetic", "kind_of_order_is_decided_in_this_method": false}, "notes_on_the_results": {"notes": ["It isn't an altermagnet, since a translation takes one spin's atoms to the other's, which makes the two spins' bands the same at every k-point. Of the orders that were searched, the best altermagnet lies 42 meV per Ce higher. That compares the best order of each sort on the structure and k-points of the search's rougher runs, and so leaves out what each gains by relaxing.", "The remaining notes are on the crystal's structure and ground state.", "The magnetic order is undecided, since the states that were compared may fill their orbitals differently."]}}